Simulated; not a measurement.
{"material": "amorphous SiO₂/largely crystalline HfO₂ with an oxide layer of 75% Li and 25% Mo", "family": "dipole layers between amorphous silica and largely crystalline hafnia", "design": {"dopant": "Mo", "codopant": "Li", "share": 75}, "added_cations_1e14_per_cm2": {"Li": 5.44, "Mo": 1.81}, "method": "Learned potentials made this structure. NEP89 quenched the two films, and PET-MAD relaxed them, and then, with every mass set to 25 u, melted the middle of the stack at 5000 K, held it at 3200 K for 4.5 ps, cooled it to 1400 K in 9 ps and then to 100 K, and relaxed it. r²SCAN at 500 eV (PAW, Γ point, dipole correction) then relaxed it for up to 12 steps, towards 0.12 eV/Å. Atoms tagged 0 stayed where the potentials put them, and those tagged 2 moved as one body. The undoped stacks' and crystalline oxides' values were calculated beforehand in the DFT code, with the same PAW files. A threshold shift is the vacuum step of a blank, which is the same stack with a layer of HfO₂, less this stack's.", "check_against_measurements": "This method missed its check: for six elements, differences between mean shifts were 0.32 V off, where 0.25 was allowed and predicting no change gives 0.44. That supports a large change's direction, and not its size. The other quantities are unchecked. No measured shift was compared for Li. No measured shift was compared for Mo.", "limits": "There is no silicon channel, gate metal or fixed charge, and the layer was put at the interface by hand. The potentials have no explicit long-range electrostatics. PET-MAD's energies favour large dipoles more than r²SCAN's do, so it probably exaggerates differences between layers. The slab's free faces can set its gap. The melt's height is fixed by an assumed volume for each oxide, which the added thickness mostly repeats.", "note": "This is one small glass. Its step scatters from glass to glass by 0.6 to 1.2 V, depending on the layer, so only the mean of many is a prediction. A state's shares are as the DFT code divides it among the atoms, and another division would give other shares.", "zero_of_the_shifts": "The blank only adds HfO₂ to HfO₂, which should shift nothing, yet its vacuum step lies 0.26 ± 0.05 V from that of the stack with no layer, for an unknown cause. So the zero of these shifts is unsure by about that much, and those from the blank were mostly more negative than the measured ones.", "threshold_shift_of_all_cells_V": {"mean": -0.818, "standard_error": 0.082, "cells": 128, "mean_from_the_stack_with_no_layer": -0.553}, "r2SCAN": {"vacuum_step_hafnia_less_silica_eV": -0.581, "slab_gap_eV": 2.255, "highest_filled_state_shares": {"O": 0.92, "Si": 0.05, "Hf": 0.0, "Li": 0.02, "Mo": 0.0}, "lowest_empty_state_shares": {"O": 0.37, "Si": 0.0, "Hf": 0.04, "Li": 0.0, "Mo": 0.58}, "threshold_shift_V": -0.815, "largest_force_left_eV_per_angstrom": 0.088, "dopants": {"Li": {"effective_coordination_number": 2.84, "oxygen_bond_angstrom": 1.947, "share_of_its_oxygens_on_Si": 0.67, "share_of_its_oxygens_on_Hf": 0.44}, "Mo": {"effective_coordination_number": 5.17, "oxygen_bond_angstrom": 1.878, "share_of_its_oxygens_on_Si": 0.25, "share_of_its_oxygens_on_Hf": 0.67}}, "Si_O_Si_bridges": 42, "oxygens_on_one_Si": 12, "O_O_bonds": 0}, "structure_from_the_learned_potentials": {"cell_angstrom": [10.5, 10.5, 28.0], "elements": "O O Si O Si O O O O O Si Si O O O O O O O Si O O Si O O O O O Si O O O O Si O Si O Si O O Si O O O Si O O O Si O Si Si Si Si Si O O O O O O O O O Si Si Si Si O Si O Si O O O Hf O O O O O O O Hf Hf O O O O O Hf Hf O O O O O O Hf Hf O O Hf O Hf O O Hf Hf O Hf Hf O O Hf O Hf O O Hf O O O O O O Hf O Hf O O Hf O O O Hf O Hf Hf O O Hf Hf O Li O O O O Li Mo O Li Li O Mo Li O O O Li", "tags": "11101100100001111100010011001010101110101001101101000000001100000111111121221212111222211121221111211111122112211222122221212222112211121122211211111111111111111", "positions_angstrom": [[3.671, 4.699, 11.758], [10.242, 4.528, 9.453], [1.277, 0.683, 9.251], [2.556, 7.418, 8.656], [1.896, 3.921, 16.119], [5.357, 10.408, 13.798], [2.048, 0.667, 7.828], [3.734, 3.728, 5.895], [1.166, 9.632, 9.753], [0.396, 8.59, 7.611], [4.088, 7.032, 8.305], [5.14, 9.681, 6.776], [4.251, 5.845, 7.218], [2.109, 1.453, 10.416], [3.377, 9.808, 11.153], [6.989, 3.796, 12.186], [0.215, 7.156, 9.858], [0.955, 5.295, 11.71], [7.866, 5.01, 7.506], [4.957, 4.532, 6.579], [5.914, 10.472, 7.978], [8.086, 0.073, 9.432], [1.022, 4.642, 8.469], [4.654, 8.32, 7.515], [3.207, 1.31, 12.924], [6.404, 8.849, 10.178], [7.579, 8.41, 7.807], [7.849, 2.363, 8.245], [8.014, 2.404, 12.31], [9.134, 9.117, 5.734], [9.5, 2.523, 17.551], [1.551, 3.405, 7.557], [7.084, 4.435, 9.796], [1.189, 8.236, 8.959], [5.355, 2.655, 14.019], [10.334, 5.733, 10.584], [4.867, 8.039, 12.167], [7.139, 3.821, 8.325], [2.608, 7.174, 11.297], [9.204, 5.132, 5.363], [2.524, 5.505, 11.105], [6.347, 9.361, 5.701], [3.873, 10.435, 6.103], [2.231, 5.074, 9.499], [5.702, 7.524, 10.867], [7.524, 7.031, 5.62], [2.634, 8.794, 13.463], [10.317, 1.363, 9.017], [2.306, 0.413, 6.245], [4.816, 1.557, 10.94], [7.704, 5.474, 5.957], [7.001, 9.549, 8.801], [0.225, 5.644, 5.75], [2.143, 3.384, 6.015], [7.676, 8.526, 6.181], [5.615, 3.677, 7.796], [6.231, 4.824, 5.551], [2.024, 1.841, 5.512], [4.896, 6.79, 9.669], [8.723, 2.282, 10.847], [0.423, 7.21, 5.294], [0.58, 5.734, 7.344], [1.295, 9.807, 5.579], [1.266, 4.502, 5.186], [0.193, 8.676, 6.019], [3.263, 8.45, 12.032], [7.433, 5.061, 11.213], [8.754, 1.554, 9.377], [8.958, 5.559, 11.404], [4.465, 1.294, 14.028], [1.896, 2.56, 17.174], [3.407, 0.947, 11.3], [9.158, 6.803, 20.979], [2.266, 10.111, 17.224], [7.408, 9.556, 22.753], [5.661, 8.267, 22.373], [8.775, 9.656, 13.657], [2.163, 4.283, 20.79], [4.086, 5.421, 19.106], [3.912, 1.873, 22.812], [8.716, 2.97, 13.664], [8.882, 5.485, 17.041], [9.051, 0.025, 17.21], [9.165, 3.024, 22.378], [0.41, 0.439, 21.279], [5.666, 4.275, 20.793], [0.414, 1.873, 22.806], [7.165, 5.568, 14.831], [3.814, 0.16, 19.177], [7.429, 5.445, 19.203], [9.159, 8.268, 22.372], [8.91, 9.154, 18.619], [3.906, 9.557, 22.747], [7.41, 7.116, 22.8], [4.391, 2.848, 18.383], [9.183, 7.806, 16.968], [7.425, 0.14, 19.185], [0.804, 0.26, 15.352], [7.41, 5.684, 21.273], [7.557, 1.526, 17.546], [5.657, 0.462, 17.316], [0.185, 8.131, 18.785], [5.606, 9.478, 18.734], [3.252, 4.763, 16.392], [2.142, 8.928, 18.845], [3.907, 7.118, 22.799], [3.91, 4.313, 22.745], [3.839, 6.514, 17.248], [0.385, 0.998, 17.189], [0.406, 9.558, 22.744], [3.909, 5.686, 21.273], [7.01, 3.631, 14.717], [7.294, 0.999, 12.594], [7.414, 1.871, 22.814], [3.911, 0.439, 21.285], [0.412, 4.314, 22.741], [2.02, 9.084, 15.337], [5.664, 9.526, 20.795], [2.161, 6.806, 20.975], [5.665, 3.021, 22.38], [2.163, 1.553, 20.991], [1.992, 6.969, 17.985], [5.66, 6.8, 20.983], [0.511, 0.174, 19.066], [2.158, 9.529, 20.789], [9.163, 4.278, 20.79], [2.163, 3.025, 22.375], [5.663, 1.55, 20.998], [3.767, 1.285, 17.442], [7.358, 2.89, 19.024], [9.161, 1.554, 20.994], [7.412, 0.436, 21.286], [0.061, 5.533, 19.04], [7.087, 8.25, 18.145], [5.796, 5.928, 17.166], [2.159, 8.27, 22.369], [4.086, 8.168, 18.616], [5.774, 4.303, 18.604], [0.409, 5.688, 21.268], [7.415, 4.312, 22.748], [9.154, 9.529, 20.793], [8.967, 4.217, 18.664], [7.413, 6.824, 16.392], [0.411, 7.118, 22.795], [4.869, 3.338, 11.832], [0.847, 7.601, 15.862], [7.572, 1.075, 15.372], [6.854, 8.644, 15.206], [6.74, 3.273, 16.639], [1.775, 1.612, 14.341], [7.313, 10.199, 14.294], [3.712, 8.008, 15.869], [4.913, 8.511, 14.442], [6.076, 0.272, 11.337], [1.488, 3.41, 14.683], [0.148, 6.629, 17.373], [2.827, 3.919, 19.004], [0.772, 5.041, 16.606], [3.639, 1.105, 15.403], [6.647, 6.416, 11.516], [0.474, 4.187, 13.372]]}, "structure_after_r2SCAN": {"cell_angstrom": [10.5, 10.5, 28.0], "elements": "O O Si O Si O O O O O Si Si O O O O O O O Si O O Si O O O O O Si O O O O Si O Si O Si O O Si O O O Si O O O Si O Si Si Si Si Si O O O O O O O O O Si Si Si Si O Si O Si O O O Hf O O O O O O O Hf Hf O O O O O Hf Hf O O O O O O Hf Hf O O Hf O Hf O O Hf Hf O Hf Hf O O Hf O Hf O O Hf O O O O O O Hf O Hf O O Hf O O O Hf O Hf Hf O O Hf Hf O Li O O O O Li Mo O Li Li O Mo Li O O O Li", "tags": "11101100100001111100010011001010101110101001101101000000001100000111111121221212111222211121221111211111122112211222122221212222112211121122211211111111111111111", "positions_angstrom": [[3.696, 4.742, 11.739], [10.247, 4.522, 9.452], [1.258, 0.672, 9.23], [2.556, 7.418, 8.656], [1.864, 3.818, 15.95], [5.355, 10.365, 13.641], [2.048, 0.667, 7.828], [3.734, 3.728, 5.895], [1.147, 9.629, 9.756], [0.396, 8.59, 7.611], [4.088, 7.032, 8.305], [5.14, 9.681, 6.776], [4.251, 5.845, 7.218], [2.096, 1.456, 10.369], [3.452, 9.801, 11.004], [6.997, 3.77, 12.154], [0.205, 7.153, 9.844], [0.972, 5.3, 11.69], [7.866, 5.01, 7.506], [4.957, 4.532, 6.579], [5.914, 10.472, 7.978], [8.085, 0.07, 9.429], [1.022, 4.642, 8.469], [4.654, 8.32, 7.515], [3.21, 1.27, 12.798], [6.405, 8.843, 10.169], [7.579, 8.41, 7.807], [7.849, 2.363, 8.245], [8.03, 2.378, 12.255], [9.134, 9.117, 5.734], [9.455, 2.425, 17.395], [1.551, 3.405, 7.557], [7.091, 4.447, 9.79], [1.189, 8.236, 8.959], [5.318, 2.596, 13.919], [10.339, 5.733, 10.577], [4.848, 8.013, 12.131], [7.139, 3.821, 8.325], [2.596, 7.187, 11.229], [9.204, 5.132, 5.363], [2.533, 5.518, 11.082], [6.347, 9.361, 5.701], [3.873, 10.435, 6.103], [2.238, 5.071, 9.483], [5.711, 7.51, 10.85], [7.524, 7.031, 5.62], [2.59, 8.864, 13.311], [10.306, 1.344, 8.962], [2.306, 0.413, 6.245], [4.822, 1.587, 10.824], [7.704, 5.474, 5.957], [7.001, 9.549, 8.801], [0.225, 5.644, 5.75], [2.143, 3.384, 6.015], [7.676, 8.526, 6.181], [5.615, 3.677, 7.796], [6.231, 4.824, 5.551], [2.024, 1.841, 5.512], [4.911, 6.774, 9.654], [8.762, 2.292, 10.807], [0.423, 7.21, 5.294], [0.58, 5.734, 7.344], [1.295, 9.807, 5.579], [1.266, 4.502, 5.186], [0.193, 8.676, 6.019], [3.268, 8.473, 11.925], [7.443, 5.054, 11.214], [8.757, 1.545, 9.355], [8.973, 5.534, 11.408], [4.444, 1.231, 13.913], [1.844, 2.471, 17.009], [3.429, 0.945, 11.184], [9.112, 6.676, 20.802], [2.198, 10.013, 17.062], [7.362, 9.429, 22.576], [5.615, 8.14, 22.196], [8.714, 9.585, 13.473], [2.117, 4.157, 20.612], [4.039, 5.318, 18.925], [3.866, 1.746, 22.635], [8.739, 2.925, 13.606], [8.854, 5.388, 16.861], [9.01, -0.079, 17.037], [9.119, 2.898, 22.2], [0.364, 0.313, 21.102], [5.62, 4.148, 20.616], [0.368, 1.747, 22.629], [7.133, 5.501, 14.681], [3.764, 0.039, 19.006], [7.386, 5.339, 19.016], [9.113, 8.141, 22.195], [8.89, 9.055, 18.451], [3.86, 9.431, 22.57], [7.364, 6.989, 22.623], [4.334, 2.74, 18.233], [9.154, 7.72, 16.802], [7.385, 0.023, 19.012], [0.748, 0.179, 15.182], [7.364, 5.558, 21.096], [7.519, 1.431, 17.407], [5.614, 0.369, 17.157], [0.146, 8.007, 18.628], [5.569, 9.369, 18.559], [3.223, 4.651, 16.227], [2.095, 8.807, 18.676], [3.861, 6.991, 22.622], [3.864, 4.186, 22.568], [3.796, 6.411, 17.072], [0.33, 0.902, 17.014], [0.36, 9.432, 22.567], [3.863, 5.56, 21.096], [6.984, 3.575, 14.61], [7.288, 0.986, 12.492], [7.368, 1.744, 22.637], [3.865, 0.313, 21.108], [0.366, 4.187, 22.564], [1.976, 9.009, 15.192], [5.618, 9.399, 20.618], [2.115, 6.679, 20.798], [5.619, 2.895, 22.203], [2.117, 1.427, 20.814], [1.952, 6.853, 17.806], [5.614, 6.673, 20.806], [0.452, 0.057, 18.891], [2.112, 9.403, 20.612], [9.117, 4.152, 20.613], [2.117, 2.898, 22.198], [5.617, 1.424, 20.821], [3.722, 1.178, 17.301], [7.316, 2.779, 18.871], [9.115, 1.427, 20.816], [7.366, 0.31, 21.109], [0.042, 5.4, 18.849], [7.048, 8.144, 17.981], [5.748, 5.841, 16.994], [2.113, 8.143, 22.192], [4.046, 8.066, 18.425], [5.728, 4.197, 18.426], [0.363, 5.562, 21.09], [7.369, 4.185, 22.571], [9.108, 9.402, 20.616], [8.937, 4.126, 18.492], [7.385, 6.73, 16.262], [0.365, 6.991, 22.618], [4.836, 3.33, 11.781], [0.807, 7.506, 15.679], [7.558, 1.028, 15.237], [6.818, 8.591, 15.074], [6.686, 3.213, 16.52], [1.715, 1.506, 14.146], [7.287, 10.138, 14.17], [3.668, 7.931, 15.697], [4.902, 8.448, 14.331], [6.046, 0.28, 11.283], [1.503, 3.301, 14.502], [0.123, 6.531, 17.176], [2.773, 3.83, 18.815], [0.718, 4.941, 16.378], [3.601, 0.983, 15.262], [6.676, 6.425, 11.501], [0.433, 4.161, 13.303]]}, "run_times": ["melt and quench of 2 cells with the learned potential PET-MAD, 64 runs (161 atoms): 2,026 to 5,312 s each on 4 vCPUs (AMD EPYC, Intel Xeon).", "r²SCAN relaxation, 128 runs (161 atoms): 101 to 1,311 s each on 16 vCPUs (AMD EPYC, Intel Xeon).", "HSE06 single point, 4 runs (161 atoms): 416 to 1,036 s each on 16 vCPUs (AMD EPYC, Intel Xeon)."]}